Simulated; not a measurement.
{"formula": "La2InSi2", "space_group": "Pbam", "property": "plasma frequency and Fermi velocity", "method": {"name": "r²SCAN", "program": "The DFT code and BoltzTraP2 26.3.1", "known_error": "In our tests on 28 metals, its plasma frequencies missed the measured ones by 13% in the median and were mostly too high, most of all in the magnets Fe and FeSn, at 1.7 and 2.6 times the measured."}, "notes": ["BoltzTraP2 interpolated the bands from 506 irreducible k-points. The sums over the Fermi surface are at 300 K, without spin–orbit coupling. The plasma frequency is Drude's, unscreened. All electrons are taken to have one mean free path λ, which isn't calculated. Correlations that make electrons heavier are left out."], "caution": "The crystal's structure or ground state is in some doubt; see the notes after the results.", "values": {"plasma_frequency_eV": 2.55, "rms_fermi_velocity_1e5_m_per_s": 4.22, "resistivity_times_mean_free_path_1e-16_ohm_m2": 33.4, "lowest_plasma_frequency_eV": 1.79, "highest_plasma_frequency_eV": 3.38, "resistivity_times_mean_free_path_along_best_axis_1e-16_ohm_m2": 18.4, "resistivity_times_mean_free_path_along_worst_axis_1e-16_ohm_m2": 65.9}, "structure": {"cell": {"a": 7.708, "b": 14.991, "c": 4.438}, "sites": [["La", "4g", 0.1136, 0.2172, 0], ["La", "4g", 0.2497, 0.9651, 0], ["In", "4h", 0.0651, 0.6249, 0.5], ["Si", "4h", 0.0503, 0.0752, 0.5], ["Si", "4h", 0.1746, 0.8158, 0.5]], "relaxed_in": "r²SCAN", "starting_structure": "a calculated one from the Materials Project"}, "ground_state": {"method": "r²SCAN", "program": "dft", "energy_above_hull_meV_per_atom": 0, "magnetic_order": "none"}, "notes_on_the_results": {"notes": ["The plasma frequency is 3.38 eV along c, 2.20 along b and 1.79 along a, with a root mean square of 2.55.", "The resistivity times λ is 18.4 × 10⁻¹⁶ Ω m² along c, 49.3 along b and 65.9 along a, with a harmonic mean of 33.4.", "The remaining notes are on the crystal's structure and ground state.", "Learned potentials relaxed some other structures of this formula and put them higher, and DFT didn't calculate them, so one may still be lower."]}, "run_times": {"this_property": ["r²SCAN single point with band energies, 7 runs (20 atoms, 135 k-points): from 17 s (bands at 40 k-points) to 63 s (bands at 506 k-points) on 16 vCPUs (AMD EPYC), summing to 4.8 min.", "BoltzTraP2, band interpolation and Boltzmann transport, 4 runs (20 atoms): from 3 s (8 bands, 40 irreducible k-points) to 5 s (10 bands, 506 irreducible k-points) on 4 vCPUs (AMD EPYC), summing to 14 s.", "Together these used 78 vCPU-minutes."]}}